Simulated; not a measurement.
{"formula": "Sr4Pd4O11", "space_group": "Pm", "property": "orbital make-up of the electronic states", "method": {"name": "r²SCAN, with Löwdin's projections of the states", "program": "our DFT code", "known_error": "In our tests on 61 crystals, our DFT code and VASP agreed within 0.05 eV on a centre and 1 point on a share nine times in ten, but another choice of orbitals often changes a share by 10 to 60% of itself, and typically moves a centre by 0.1 eV, or by 0.3 for an early metal's d and 0.7 for a metal's p."}, "notes": ["Our DFT code projects the states on free atoms' orbitals, made orthogonal by Löwdin's method, and our own script averages over energy, so counts and shares are approximate.", "A shell's centre is the mean energy of the middle 80% of its filled states, over all its element's atoms, and its marks are the means around their 10% and 90% points. Its count includes its share of the bonds, so a formally empty shell has one too.", "What a shell has below the lowest energy that is counted, as in the 2s bands of N, O and F, is left out, so its count can be short.", "Energies are from the valence-band top, and states are counted down to −12 eV. A shell may have gaps between its marks, so its centre is a mean and needn't be a level. Weight in a distant band can pull a mark far out, and the centre too.", "The shares of the highest filled and the lowest empty state are means over any states that are degenerate with them. Those within 0.3 eV can differ, since a flatter band nearby can outweigh that state.", "The rest of the states lies in shells that aren't named, such as most elements' outer s, or in no orbital, as between the atoms. Most metals' empty p shells aren't projected on, so their neighbours' counts and shares take in part of that weight.", "The empty d shell of Sr is projected on for the shares, and not for the counts.", "The d shell of Sr is wide enough to take in part of the neighbours' states, so its weight in the filled states can be too high."], "caution": "The crystal's structure or ground state is in some doubt; see the notes after the results.", "structure": {"cell": {"a": 5.531, "b": 7.998, "c": 5.599, "beta": 90.17}, "sites": [["Sr", "1a", 0, 0, 0], ["Sr", "1a", 0.4767, 0, 0.5019], ["Sr", "1b", -0.0009, 0.5, 0.9161], ["Sr", "1b", 0.5148, 0.5, 0.408], ["Pd", "2c", 0.4968, 0.2526, 0.9567], ["Pd", "2c", 0.9938, 0.2527, 0.4589], ["O", "1a", 0.5376, 0, 0.9615], ["O", "1a", 0.9166, 0, 0.4513], ["O", "1b", 0.0797, 0.5, 0.4671], ["O", "2c", 0.1934, 0.2228, 0.7591], ["O", "2c", 0.2945, 0.2249, 0.2581], ["O", "2c", 0.7022, 0.301, 0.6733], ["O", "2c", 0.7871, 0.2984, 0.1639]], "relaxed_in": "r²SCAN", "starting_structure": "a calculated one from the Open Quantum Materials Database"}, "values": {"filled_shells": {"Pd 4d": {"electrons_per_atom": 8.1, "centre_eV": -3.5, "lower_mark_eV": -5.9, "upper_mark_eV": -0.5}, "O 2p": {"electrons_per_atom": 5.0, "centre_eV": -2.66, "lower_mark_eV": -5.6, "upper_mark_eV": -0.6}}, "shares_within_0.3_eV_of_the_valence_band_top_percent": {"O 2p": 55, "Pd 4d": 39, "Sr 4d": 2, "the rest": 4}, "shares_within_0.3_eV_of_the_conduction_band_bottom_percent": {"Pd 4d": 45, "O 2p": 45, "Sr 4d": 2, "the rest": 8}, "shares_of_the_highest_filled_state_percent": {"O 2p": 52, "Pd 4d": 42, "Sr 4d": 1, "the rest": 5}, "shares_of_the_lowest_empty_state_percent": {"O 2p": 49, "Pd 4d": 43, "Sr 4d": 2, "the rest": 7}}, "ground_state": {"method": "r²SCAN", "program": "our DFT code", "energy_above_hull_meV_per_atom": 93, "magnetic_order": "none"}, "notes_on_the_results": {"notes": ["The remaining notes are on the crystal's structure and ground state.", "In r²SCAN, a gap as narrow as this crystal's is often half the real one, or less."]}, "run_times": {"this_property": ["Our DFT code, r²SCAN single point with density of states, 2 runs (19 atoms, 144 k-points, 700-point k-mesh for the density of states): 89 to 96 s each on 16 vCPUs (AMD EPYC).", "Of these, the runs added for the analysis of the shells (methods run: r²SCAN) used 24 vCPU-minutes.", "Of these, the runs added for the analysis of the band edges (methods run: r²SCAN) used 26 vCPU-minutes.", "A calculation may also rest on runs that weren't added for it."]}}